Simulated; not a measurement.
{"formula": "C14H13NO2", "space_group": "P-1", "property": "relaxed structure and formation energy", "method": {"name": "r²SCAN+rVV10", "program": "dft", "known_error": "On molecular and organic crystals with hydrogen in our tests, none with a Hubbard U, it put 14 formation energies 0.1 eV per atom below their measured enthalpies, and made volumes 5% too small, on average. Its competing phases and elements may have used any of our builds. Put on one zero, their energies agreed within 0.13 meV per atom in nine of ten, but about one magnetic run in fifty ended in another state."}, "notes": ["The hull is built from a list of measured and predicted phases of these elements, in the same method. Most of those were relaxed by a learned potential and then loosely by DFT, which in a few left the potential's cell as it was.", "The formation energy leaves out zero-point energy, which matters with so much hydrogen, and in our tests those of compounds rich in N–H bonds lay 0.06 to 0.19 eV per atom below their measured enthalpies.", "The cohesive energy is relative to free atoms, and not to free molecules.", "An organic compound can lie far above the hull and still keep, since its bonds change only over high barriers.", "The groups are judged by their atoms' distances, and leave out bonds to metals.", "A label such as C1 counts that element's sites, in the structure's order.", "The formation energy is relative to graphite, H₂ molecules, O₂ molecules and N₂ molecules.", "Our list of phases has no other structure of this formula, so none was compared.", "In a crystal of molecules, the gap in r²SCAN+rVV10 was typically 35 to 45% narrower than by G₀W₀ in our tests."], "values": {"formation_energy_eV_per_atom": -0.176, "energy_above_hull_meV_per_atom": 152, "cohesive_energy_eV_per_atom": 5.14, "band_gap_eV": 2.36, "gap_is_direct": false, "least_direct_gap_eV": 2.38, "density_g_per_cm3": 1.37, "volume_Å3_per_atom": 9.21, "magnetic_order": "none", "covalent_groups_of_non_metals_per_formula_unit": {"C14H13NO2": 1}, "dimensions_of_bonding": 0, "is_polar": false, "nearest_neighbours_Å": {"H–O": 1.01, "H–N": 1.02, "C–H": 1.08, "C–O": 1.25, "C–N": 1.37, "C–C": 1.38}, "neighbours": {"C1 and C6": "3 C at 1.39 to 1.50 Å", "C2, C3, C8, C10, C11, C12, C13 and C14": "1 H at 1.08 to 1.09 Å and 2 C at 1.38 to 1.41 Å (C–C–C 119 to 122°)", "C4 and C5": "1 N at 1.37 to 1.40 Å and 2 C at 1.40 to 1.43 Å", "C7": "3 H (2 at 1.09 and 1 at 1.10 Å) and 1 C at 1.50 Å", "C9": "2 O at 1.25 and 1.32 Å (121° apart) and 1 C at 1.46 Å", "H1, H2, H3, H4, H5, H6, H8, H10, H11, H12 and H13": "1 C at 1.08 to 1.10 Å", "H7": "1 N at 1.02 Å, facing 1 O at 1.82 Å (N–H···O 135°)", "H9": "1 O at 1.01 Å, facing 1 O at 1.58 Å (O–H···O 174°)", "O1": "1 H at 1.01 Å and 1 C at 1.32 Å", "O2": "1 C at 1.25 Å", "N": "1 H at 1.02 Å and 2 C at 1.37 and 1.40 Å (C–N–C 128°)"}, "lowest_mixture_of_other_formulas": [{"formula": "C", "share_of_atoms": 0.417}, {"formula": "CH4", "space_group": "I-43m", "share_of_atoms": 0.25, "formation_energy_eV_per_atom": -0.258, "structure_is_from": "the Materials Project"}, {"formula": "NH3·H2O", "space_group": "Pbca", "share_of_atoms": 0.233, "formation_energy_eV_per_atom": -0.675}, {"formula": "H2O", "space_group": "R-3", "share_of_atoms": 0.1, "formation_energy_eV_per_atom": -1.067, "structure_is_from": "the Materials Project"}], "energy_above_that_mixture_meV_per_atom": 152}, "measured": ["Measured at an unlisted temperature: a = 6.440 Å, b = 7.356 Å, c = 13.882 Å, α = 93.33°, β = 91.87° and γ = 113.99° (Zhou et al., Chemical communications (Cambridge, England), 2009; COD 7104492). The relaxed volume is 7.7% smaller. In the measured cell, the relaxed fractional coordinates put every atom but H within 0.16 Å of its measured place, and every H within 0.40 Å. A measured place of H is often rough, above all where it was found with X-rays, which hardly see H and put it too near the atom that it is bonded to.", "Measured: volume 9.79 Å³/atom (296 K, diffraction)."], "structure": {"cell": {"a": 6.319, "b": 7.143, "c": 13.349, "alpha": 90.71, "beta": 93.15, "gamma": 113.14}, "sites": [["C", "2i", -0.0007, 0.3659, 0.1131], ["C", "2i", 0.0225, 0.9348, 0.668], ["C", "2i", 0.0323, 0.0986, 0.7276], ["C", "2i", 0.0333, 0.5058, 0.8118], ["C", "2i", 0.1401, 0.8253, 0.2846], ["C", "2i", 0.1589, 0.1606, 0.4043], ["C", "2i", 0.1643, 0.3374, 0.4677], ["C", "2i", 0.1842, 0.8172, 0.918], ["C", "2i", 0.2175, 0.4221, 0.066], ["C", "2i", 0.2529, 0.5665, 0.7739], ["C", "2i", 0.3226, 0.92, 0.3561], ["C", "2i", 0.3321, 0.0861, 0.4143], ["C", "2i", 0.3984, 0.8732, 0.8803], ["C", "2i", 0.4315, 0.7441, 0.8089], ["H", "2i", 0.0102, 0.2938, 0.5103], ["H", "2i", 0.1561, 0.8761, 0.6795], ["H", "2i", 0.1695, 0.1635, 0.786], ["H", "2i", 0.1687, 0.4641, 0.4213], ["H", "2i", 0.1536, 0.9144, 0.9733], ["H", "2i", 0.2815, 0.4728, 0.7164], ["H", "2i", 0.3003, 0.6856, 0.1962], ["H", "2i", 0.3143, 0.3925, 0.5213], ["H", "2i", 0.3766, 0.3497, 0.9647], ["H", "2i", 0.4599, 0.8648, 0.364], ["H", "2i", 0.4783, 0.1598, 0.4678], ["H", "2i", 0.4005, 0.2162, 0.2206], ["H", "2i", 0.4615, -0.0139, 0.0938], ["O", "2i", 0.2208, 0.2953, 0.9942], ["O", "2i", 0.391, 0.5795, 0.0905], ["N", "2i", 0.1466, 0.6674, 0.2233]], "relaxed_in": "r²SCAN+rVV10", "before_relaxation": {"source": "a measured one from the Crystallography Open Database", "space_group": "P-1", "cell": {"a": 6.44, "b": 7.356, "c": 13.882, "alpha": 93.33, "beta": 91.87, "gamma": 113.99}, "sites": [["C", "2i", 0.0048, 0.3739, 0.1131], ["C", "2i", 0.0141, 0.9325, 0.6781], ["C", "2i", 0.016, 0.0924, 0.7358], ["C", "2i", 0.0235, 0.4997, 0.8127], ["C", "2i", 0.1435, 0.831, 0.2819], ["C", "2i", 0.1484, 0.1567, 0.3969], ["C", "2i", 0.1479, 0.3334, 0.4589], ["C", "2i", 0.1784, 0.8056, 0.9174], ["C", "2i", 0.2206, 0.427, 0.0665], ["C", "2i", 0.2374, 0.5595, 0.7739], ["C", "2i", 0.3079, 0.9195, 0.3564], ["C", "2i", 0.3085, 0.0812, 0.4124], ["C", "2i", 0.3866, 0.86, 0.8791], ["C", "2i", 0.4141, 0.7348, 0.8075], ["H", "2i", 0.0266, 0.2876, 0.502], ["H", "2i", 0.1244, 0.8839, 0.69], ["H", "2i", 0.1253, 0.1488, 0.7868], ["H", "2i", 0.126, 0.4259, 0.4181], ["H", "2i", 0.1585, 0.8904, 0.965], ["H", "2i", 0.2597, 0.4791, 0.7247], ["H", "2i", 0.2884, 0.6882, 0.2049], ["H", "2i", 0.2909, 0.3984, 0.4958], ["H", "2i", 0.343, 0.3382, 0.9731], ["H", "2i", 0.4176, 0.8706, 0.3688], ["H", "2i", 0.4207, 0.1405, 0.4621], ["H", "2i", 0.4447, 0.2298, 0.2185], ["H", "2i", 0.4926, 0.0208, 0.099], ["O", "2i", 0.2178, 0.2988, 0.9959], ["O", "2i", 0.3932, 0.5796, 0.0896], ["N", "2i", 0.1554, 0.6735, 0.2216]]}}, "notes_on_the_results": {"notes": ["DFT reaches this structure both by itself and after a learned potential has taken the relaxation's first steps. No distortion of lower symmetry was looked for, except any that an order of spins or orbitals brings, so the crystal may be unstable against one.", "Its volume ends 8% smaller than in the measured structure from which it began. The calculation leaves out thermal and zero-point expansion.", "The strongest bonds, judged by their lengths, form separate C₁₄H₁₃O₂N groups, and the shortest contact between those is H–O at 1.58 Å. Between atoms other than H it is O–O at 2.59 Å.", "No moments survive from a start with parallel spins.", "The band gap is indirect, from a point near k = (0.34, 0.29, −0.22) to the zone-boundary point k = (−0.5, 0.5, 0.5). The least direct gap lies at a point near k = (0.51, −0.37, 0.31). Here k is in the reciprocal axes of the conventional cell."]}, "run_times": {"relaxation_and_ground_state": ["The learned potential PET-MAD, first guess at the structure, which DFT may not use (60 atoms): 57 s on 4 vCPUs (AMD EPYC).", "r²SCAN+rVV10 single point, 2 runs (60 atoms, 18 k-points, spin-polarised): 12 to 13 s each on 16 vCPUs (AMD EPYC).", "r²SCAN+rVV10 relaxation, 5 runs (60 atoms): from 6 s (12 k-points, 2 steps) to 33 s (18 k-points, 15 steps) on 16 vCPUs (AMD EPYC), summing to 95 s.", "r²SCAN+rVV10 single point with band energies, 2 runs (60 atoms, 18 k-points): 19 s (bands at 88 k-points) and 20 s (bands at 69 k-points) on 16 vCPUs (AMD EPYC).", "Together these used 46 vCPU-minutes."]}}